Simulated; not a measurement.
{"formula": "MgHg4S5", "space_group": "I-4m2", "property": "point defect", "of": {"defect": "S vacancy", "site": ["S", "2c", 0, 0.5, 0.25]}, "method": {"name": "HSE06 supercell at one k-point, with the atoms held where r²SCAN+rVV10 left them after a search in PBEsol, and corrected for its size", "program": "VASP 6.6.1, with our DFT code for the band gap and the permittivities, and pydefect 0.10.1 for the correction", "known_error": "Seven anion vacancies' levels were 0.5 eV from measured ones on average."}, "notes": ["A shallow level's depth isn't the hybrid's own, since the model takes its mass and permittivity from the study in r²SCAN."], "caution": "Some of these results are doubtful; see the notes after them.", "values": {"host_band_gap_eV": 0.96, "stable_charges": [2, 1, 0], "further_charges_may_be_stable": true, "transition_levels": [{"charges": "+2/+1", "above_valence_band_eV": 0.94, "below_conduction_band_eV": 0.02, "kind": "shallow donor"}, {"charges": "+1/0", "above_valence_band_eV": 0.96, "below_conduction_band_eV": 0.0, "kind": "shallow donor"}]}, "structure": {"cell": {"a": 4.144, "c": 29.047}, "sites": [["Mg", "2a", 0, 0, 0], ["Hg", "4e", 0, 0, 0.1988], ["Hg", "4e", 0, 0, 0.4037], ["S", "2c", 0, 0.5, 0.25], ["S", "4f", 0, 0.5, 0.0448], ["S", "4f", 0, 0.5, 0.6476]], "relaxed_in": "r²SCAN+rVV10", "starting_structure": "a calculated one, made by putting other elements into a structure from the Materials Project or the Crystallography Open Database and relaxing it with the learned potential PET-OMat"}, "ground_state": {"method": "r²SCAN+rVV10", "program": "our DFT code", "energy_above_hull_meV_per_atom": 50, "magnetic_order": "none"}, "notes_on_the_results": {"notes": ["Charges from +2 to 0 were calculated, in a supercell of 90 atoms whose images lie 12.4 Å apart. There, at one mean-value k-point, away from Γ, VASP relaxed nine defect structures with PBEsol, and then, with r²SCAN+rVV10, the best at each charge that the defect held. A relaxation stops, often at its first step in the second functional, once it is predicted to gain under 4 meV more in the first or 8 meV in the second, and that gain is counted. One that runs out of steps may have up to 50 meV left. The size correction (after Kumagai and Oba) uses a static permittivity taken as 13.9 to 17.4 by axis. In our DFT code's perturbation theory with r²SCAN a polar vibration is too near zero in frequency to fix the permittivity, and that vibration is taken as real and very soft. That functional gives this crystal a direct gap of only 0.41 eV, so the permittivity is a rough one, from a coarse k-mesh that avoids the points of high symmetry. Of three sites it is on the one that is lowest at a charge of +2, by 0.10 and 0.95 eV in PBEsol. Its other charges were started only there, and on another site its levels may differ.", "VASP then ran HSE06 on three of the defect's structures and on the perfect cell, with the atoms held. Those are the states that were stable in r²SCAN or might become so, and the hybrid hasn't tested any other charge. The valence-band top is the perfect cell's highest level, moved by r²SCAN's step from its k-point to the true top, and the gap of 1.0 eV is HSE06's by our DFT code. These values leave out spin–orbit coupling, which narrows the ground state's gap by 0.06 eV.", "As the Fermi level rises through the gap, the defect's charge goes from +2 to +1, then 0. (+2/+1) is shallow: no deeper state of its electron was found, and a hydrogen-like model with a calculated band mass of 0.098 free-electron masses binds it by roughly 0.02 eV. (+1/0) is shallow: no deeper state of its electron was found, and a hydrogen-like model with a calculated band mass of 0.098 free-electron masses binds it by under 0.01 eV. No negative state was found to be stable in the gap.", "Counting from the valence-band top, the study from r²SCAN+rVV10's energies, in the same gap, has (+2/0) at 0.71 eV.", "At a charge of +2, its 4 nearest Hg (at first 2.55 Å away) move about 0.65 Å outwards.", "No run was made at a negative charge, since the search stops where PBEsol shows no level of the defect's own for more electrons, so such a state isn't ruled out.", "The remaining notes are on the crystal's structure and ground state.", "In r²SCAN+rVV10, a gap as narrow as this crystal's is often half the real one, or less."]}, "run_times": {"this_property": ["Our DFT code, r²SCAN single point, 2 runs (10 atoms): 4 s (49 k-points) and 10 s (243 k-points) on 4 vCPUs (AMD EPYC 9R45).", "Our DFT code, r²SCAN single point with band energies, 3 runs (10 atoms): from 8 s (128 k-points, bands at 3 k-points) to 31 s (128 k-points, bands at 74 k-points) on 4 vCPUs, summing to 49 s.", "Our DFT code, HSE06 single point (10 atoms, 81 k-points): 61 s on 16 vCPUs (AMD EPYC).", "Our DFT code, r²SCAN DFPT permittivity and Born charges with their ground state (10 atoms, 49 k-points): 2.2 min on 16 vCPUs (AMD EPYC).", "Our DFT code, r²SCAN DFPT Γ-point phonons with their ground state (10 atoms, 49 k-points): 12 min on 16 vCPUs (AMD EPYC).", "pydefect, finite-size charge corrections, 10 runs: 2 to 3 s each on 4 vCPUs, summing to 23 s.", "Its runs, timed or not, include those on the perfect crystal, and the semilocal search for the defect's structures."]}}